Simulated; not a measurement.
{"formula": "Ba3Ti2O7", "space_group": "Fmm2", "property": "point defect", "of": {"defect": "O vacancy", "site": ["O", "4a", 0, 0, 0.5147]}, "method": {"name": "HSE06 supercell at one k-point, with the atoms held where r²SCAN left them after a search in PBEsol, and corrected for its size", "program": "VASP 6.6.1, with our DFT code for the band gap and the permittivities, and pydefect 0.10.1 for the correction", "known_error": "Seven anion vacancies' levels were 0.5 eV from measured ones on average."}, "notes": ["In such a compound of Ti, HSE06's gap may be too wide as well as too narrow, and the levels' depths err with it.", "The remaining notes are on the crystal's structure and ground state.", "The gap in r²SCAN is typically 20 to 30% too narrow, by our tests."], "caution": "Some of these results are doubtful; see the notes after them.", "values": {"host_band_gap_eV": 3.87, "stable_charges": [2, 1, 0], "further_charges_may_be_stable": true, "transition_levels": [{"charges": "+2/+1", "above_valence_band_eV": null, "below_conduction_band_eV": null}, {"charges": "+1/0", "above_valence_band_eV": null, "below_conduction_band_eV": null}]}, "structure": {"cell": {"a": 5.697, "b": 21.234, "c": 5.714}, "sites": [["Ba", "4a", 0, 0, 0], ["Ba", "8c", 0, 0.1835, 0.0014], ["Ti", "8c", 0, 0.095, 0.4882], ["O", "4a", 0, 0, 0.5147], ["O", "8c", 0, 0.1861, 0.5142], ["O", "16e", 0.245, 0.0945, 0.2659]], "relaxed_in": "r²SCAN", "starting_structure": "a calculated one from the Materials Project"}, "ground_state": {"method": "r²SCAN", "program": "our DFT code", "energy_above_hull_meV_per_atom": 5, "magnetic_order": "none"}, "notes_on_the_results": {"notes": ["Charges from +2 to 0 were calculated, in a supercell of 108 atoms whose images lie 12.1 Å apart. There, at one mean-value k-point, away from Γ, VASP relaxed eight defect structures with PBEsol, and then, with r²SCAN, the best at each charge that the defect held. A relaxation stops, often at its first step in the second functional, once it is predicted to gain under 4 meV more in the first or 8 meV in the second, and that gain is counted. One that runs out of steps may have up to 50 meV left. The size correction (after Kumagai and Oba) uses a static permittivity of 27 to 50 by axis. Of three sites it is on the one that is lowest at a charge of +2, by 0.41 and 0.58 eV in PBEsol. Its other charges were started only there, and on another site its levels may differ.", "VASP then ran HSE06 on two of the defect's structures and on the perfect cell, with the atoms held. Those are the states that were stable in r²SCAN or might become so, and the hybrid hasn't tested any other charge. The valence-band top is the perfect cell's highest level, moved by r²SCAN's step from its k-point to the true top, and the gap of 3.9 eV is HSE06's by our DFT code.", "A carrier is widely spread in the hybrid. In so small a cell its exchange with itself and the size correction then make its level too deep, so that isn't settled.", "As the Fermi level rises through the gap, the defect's charge goes from +2 to +1, then 0. (+2/+1) isn't settled, and came out 3.59 eV above the valence-band top and 0.28 eV below the conduction-band bottom. (+1/0) isn't settled: at a charge of 0, a further electron may well be held like the one before it, but this method can't show by how much. It isn't known whether the defect can turn negative.", "Counting from the valence-band top, the study from r²SCAN's energies, in the same gap, has (+2/+1) not settled; (+1/0) not settled. Not all of that study's levels are settled.", "At a charge of +2, its 2 nearest Ti (at first 2.02 Å away) move about 0.25 Å outwards. At a charge of +1, with one unpaired electron and 75% of the atoms' spin on eight Ti, its 2 nearest Ti (at first 2.02 Å away) move about 0.25 Å outwards.", "At a charge of +1 a carrier has a wide orbital, which in so small a cell gains up to 0.08 eV too much by exchange with itself, so it may be bound that much less. At a charge of +1 the structure wasn't relaxed in the hybrid, and may spread the electron too far in so polar a crystal, so its level may be deeper."]}, "run_times": {"this_property": ["Our DFT code, r²SCAN single point (12 atoms, 64 k-points): 15 s on 4 vCPUs (Intel Xeon Platinum 8375C).", "Our DFT code, HSE06 single point with band energies (12 atoms, 64 k-points, bands at 2 k-points): 19 min on 16 vCPUs (AMD EPYC).", "Our DFT code, r²SCAN single point with band energies (12 atoms, 135 k-points, bands at 4 k-points): 16 s on 4 vCPUs (AMD EPYC).", "Our DFT code, r²SCAN DFPT Γ-point phonons, permittivity and Born charges with their ground state (12 atoms, 96 k-points, further k-points of its own for the field's response): 36 s on 16 vCPUs (AMD EPYC).", "pydefect, finite-size charge corrections, 11 runs: 2 to 4 s each on 4 vCPUs (AMD EPYC), summing to 28 s.", "Its runs, timed or not, include those on the perfect crystal, and the semilocal search for the defect's structures."]}}